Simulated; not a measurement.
{"formula": "Sr2P2S6", "space_group": "P2_1/c", "property": "core-level binding energy in X-ray photoemission", "of": {"line": "P 2p3/2"}, "method": {"name": "HSE06 without the valence electrons' spin–orbit coupling, with a core electron taken out of one atom in a supercell of 40 atoms, and the valence electrons relaxed (ΔSCF)", "program": "dft", "known_error": "In our tests without moments, this calculation in HSE06 missed 25 measured lines of B to Ti by 0.45 eV on average, mostly on the low side."}, "notes": ["The hole leaves the supercell charged. The DFT code adds 0.46 eV for its periodic images, with the electrons' permittivity of 4.5 to 4.6 that it gives in r²SCAN.", "Counted from the valence band's top, an energy tells as much of that top as of the atom's charge, and a spectrum that is counted from the Fermi level would lie higher.", "The energies are the calculation's own, with no measured line to set their scale. In the supercell, the DFT code's search for a lower state of the electrons was off. Satellites, vibrations and surfaces are left out.", "The remaining notes are on the crystal's structure and ground state.", "The gap in r²SCAN is typically 20 to 30% too narrow, by our tests."], "structure": {"cell": {"a": 6.718, "b": 7.63, "c": 11.441, "beta": 124.26}, "sites": [["Sr", "4e", 0.2092, 0.1133, 0.2493], ["P", "4e", 0.1285, 0.6071, 0.0655], ["S", "4e", 0.0894, 0.2024, 0.9415], ["S", "4e", 0.2794, 0.688, 0.9633], ["S", "4e", 0.3602, 0.5037, 0.2588]], "relaxed_in": "r²SCAN", "starting_structure": "a calculated one from the Materials Project"}, "values": {"binding_energy_from_the_valence_band_top_eV": 130.06, "counted_from": "the valence band's top"}, "ground_state": {"method": "r²SCAN", "program": "dft", "energy_above_hull_meV_per_atom": 0, "magnetic_order": "none"}, "notes_on_the_results": {"notes": ["The same calculation in plain r²SCAN gives 132.28 eV. Part of that difference is the core's own, and alike in all of the element's crystals."]}, "run_times": {"this_property": ["HSE06 single point (20 atoms, 18 k-points): 2.8 min on 16 vCPUs (Intel Xeon).", "r²SCAN DFPT permittivity and Born charges with their ground state (20 atoms, 24 k-points, 192-point k-mesh for the field's response in a reduced basis): 96 s on 16 vCPUs (AMD EPYC).", "pydefect, image-charge correction: 2 s on 4 vCPUs (AMD EPYC).", "HSE06 ΔSCF core-level binding energy from a ground state and a spin-polarised core-hole run (40 atoms, 9 k-points): 17 min on 32 vCPUs (AMD EPYC).", "r²SCAN single point (20 atoms, 18 k-points): 11 s on 4 vCPUs (Intel Xeon).", "r²SCAN ΔSCF core-level binding energy from a ground state and a spin-polarised core-hole run (40 atoms, 9 k-points): 31 s on 16 vCPUs (AMD EPYC).", "Together these used 10 vCPU-hours."]}}